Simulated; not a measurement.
{"formula": "YbAuSb", "space_group": "P6_3mc", "property": "band gap", "method": {"name": "HSE06, without phonons or spin–orbit coupling, but for the values that name the coupling", "program": "dft", "known_error": "In our tests HSE06 closed several narrow gaps, of up to 0.3 eV, and an optical one of 0.75 eV. A zero can also be false where the real crystal has a lower symmetry."}, "notes": ["The remaining notes are on the crystal's structure and ground state.", "A real form can lie above another if it is made at high pressure or temperature. DFT can also misrank two forms, as r²SCAN puts rutile above anatase, and hcp Co above bcc.", "r²SCAN binds trivalent Yb too weakly, by about 0.6 eV for each Yb atom beyond its usual error, and divalent YbCl₂ by 0.4, in our tests against measurement."], "caution": "The crystal's structure or ground state is in some doubt; see the notes after the results.", "structure": {"cell": {"a": 4.67, "c": 7.652}, "sites": [["Yb", "2a", 0, 0, 0], ["Au", "2b", "1/3", "2/3", 0.1857], ["Sb", "2b", "1/3", "2/3", 0.7774]], "relaxed_in": "r²SCAN", "starting_structure": "a measured one from the Crystallography Open Database"}, "values": {"band_gap_eV": 0.0, "band_gap_with_spin_orbit_eV": 0.0}, "ground_state": {"method": "r²SCAN", "program": "dft", "energy_above_hull_meV_per_atom": 21, "band_gap_eV": 0.0, "band_gap_with_spin_orbit_eV": 0.0, "magnetic_order": "none"}, "notes_on_the_results": {"notes": ["The valence and conduction bands overlap, by at least 0.07 eV.", "When HSE06 is made self-consistent with spin–orbit coupling, any gap is still under 0.05 eV.", "The remaining notes are on the crystal's structure and ground state.", "The crystal lies 21 meV per atom above another structure of this formula, one from OQMD in space group F-43m.", "r²SCAN puts ytterbium's filled 4f states too high, which often closes a gap. In that functional the crystal's electrons nearly fill whole bands, so the real one may well be a semiconductor.", "Spin–orbit coupling takes the ground state's density of states at the Fermi level from 0.15 to 0.25 per eV per atom."]}, "run_times": {"this_property": ["HSE06 single point with band energies (6 atoms, 144 k-points, bands at 3 k-points): 72 s on 16 vCPUs (AMD EPYC).", "HSE06+SOC single point (6 atoms, 144 k-points): 6.4 min on 16 vCPUs (AMD EPYC).", "Together these used 2.0 vCPU-hours."]}}